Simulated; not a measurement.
{"series": "recombinative desorption, as the site changes (reaction: Cl* + H* → HCl(g); crystal: Si₀.₅Ge₀.₅; face: (001)-2×1; cover of the other sites: none; site's atoms: Ge and Ge; strain: that of growth on Si)", "what_changes": "the site", "about": "These values are gathered from the members' own records, and the series may have further members that aren't given here. A pair of members is compared in the methods that have both. The methods disagree on it if two put it in opposite orders, each by more than any stated margin, and it's otherwise too close to tell if one is within that margin. Signs are counted likewise. A percentage is null where the mean size is within the margin. Agreement between methods doesn't show that they're right.", "quantities": [{"quantity": "the barrier from the lowest earlier minimum on the surface to the saddle, in eV", "methods_and_checks": ["Plane-wave PAW DFT on slabs in the DFT code, with no zero-point terms. A learned potential proposed the structures, r²SCAN+rVV10 converged them, and any other method is a single point on those. This sort of step missed our check against measurements. Against 6 measured barriers to the desorption of H₂ from Si, Ge and diamond, and of HCl and HBr from Ge, with zero-point terms added and the lowest of our mechanisms for each, r²SCAN+rVV10 was off by 0.33 eV on average (15% of their mean size), and too high in 4. On the same structures the error was 0.34 eV (15%) in HSE06-D3(BJ), 0.43 eV (19%) in rev-vdW-DF2, 0.49 eV (21%) in RPBE. Of 8 differences over 0.3 eV between those cases, r²SCAN+rVV10 had the right sign in 8, and was off by 0.63 eV (39%) on average. Most of the references rest on desorption peaks with an assumed prefactor, and are uncertain by about 15%. The largest misses, on diamond, are each for one mechanism. RPBE has no dispersion term, so can put a state that dispersion binds, as it does a large adsorbed molecule, far too high. The methods' agreement is therefore also counted without it."], "members": [{"member": "at neighbouring atoms of two dimers in one row (Ge–Cl and Ge–H)", "note": "Its own record lists a doubt. Its saddle is very loose, or another motion's.", "r²SCAN+rVV10": 1.39, "HSE06-D3(BJ)": 1.32, "rev-vdW-DF2": 1.15, "RPBE": 1.11}, {"member": "at the two atoms of one dimer (Ge–Cl and Ge–H)", "note": "Its own record lists a doubt.", "r²SCAN+rVV10": 1.71, "HSE06-D3(BJ)": 1.71, "rev-vdW-DF2": 1.49, "RPBE": 1.53}], "agreement": {"margin": 0.03, "all methods but RPBE": {"on_each_member's_sign": {"agree": 2, "disagree": 0}, "on_each_pair's_order": {"agree": 1, "disagree": 0}}, "all methods": {"on_each_member's_sign": {"agree": 2, "disagree": 0}, "on_each_pair's_order": {"agree": 1, "disagree": 0}}, "HSE06-D3(BJ) against r²SCAN+rVV10": {"on_each_member's_sign": {"agree": 2, "disagree": 0}, "on_each_pair's_order": {"agree": 1, "disagree": 0}, "mean_difference": -0.035, "mean_absolute_difference_as_percent_of_the_mean_size": 2.3, "mean_absolute_difference_in_changes_between_members_as_percent_of_their_mean_size": 21.9}, "rev-vdW-DF2 against r²SCAN+rVV10": {"on_each_member's_sign": {"agree": 2, "disagree": 0}, "on_each_pair's_order": {"agree": 1, "disagree": 0}, "mean_difference": -0.23, "mean_absolute_difference_as_percent_of_the_mean_size": 14.8, "mean_absolute_difference_in_changes_between_members_as_percent_of_their_mean_size": 6.3}, "RPBE against r²SCAN+rVV10": {"on_each_member's_sign": {"agree": 2, "disagree": 0}, "on_each_pair's_order": {"agree": 1, "disagree": 0}, "mean_difference": -0.23, "mean_absolute_difference_as_percent_of_the_mean_size": 14.8, "mean_absolute_difference_in_changes_between_members_as_percent_of_their_mean_size": 31.2}}}, {"quantity": "the largest rise on the whole way from the reactants to the products, any desorption included, in eV", "methods_and_checks": ["Plane-wave PAW DFT on slabs in the DFT code, with no zero-point terms. A learned potential proposed the structures, r²SCAN+rVV10 converged them, and any other method is a single point on those. This sort of step missed our check against measurements. Against 6 measured barriers to the desorption of H₂ from Si, Ge and diamond, and of HCl and HBr from Ge, with zero-point terms added and the lowest of our mechanisms for each, r²SCAN+rVV10 was off by 0.33 eV on average (15% of their mean size), and too high in 4. On the same structures the error was 0.34 eV (15%) in HSE06-D3(BJ), 0.43 eV (19%) in rev-vdW-DF2, 0.49 eV (21%) in RPBE. Of 8 differences over 0.3 eV between those cases, r²SCAN+rVV10 had the right sign in 8, and was off by 0.63 eV (39%) on average. Most of the references rest on desorption peaks with an assumed prefactor, and are uncertain by about 15%. The largest misses, on diamond, are each for one mechanism. RPBE has no dispersion term, so can put a state that dispersion binds, as it does a large adsorbed molecule, far too high. The methods' agreement is therefore also counted without it."], "members": [{"member": "at neighbouring atoms of two dimers in one row (Ge–Cl and Ge–H)", "note": "Its own record lists a doubt.", "r²SCAN+rVV10": 1.73, "HSE06-D3(BJ)": 1.67, "rev-vdW-DF2": 1.43, "RPBE": 1.11}, {"member": "at the two atoms of one dimer (Ge–Cl and Ge–H)", "note": "Its own record lists a doubt.", "r²SCAN+rVV10": 1.87, "HSE06-D3(BJ)": 1.82, "rev-vdW-DF2": 1.52, "RPBE": 1.53}], "agreement": {"margin": 0.03, "all methods but RPBE": {"on_each_member's_sign": {"agree": 2, "disagree": 0}, "on_each_pair's_order": {"agree": 1, "disagree": 0}}, "all methods": {"on_each_member's_sign": {"agree": 2, "disagree": 0}, "on_each_pair's_order": {"agree": 1, "disagree": 0}}, "HSE06-D3(BJ) against r²SCAN+rVV10": {"on_each_member's_sign": {"agree": 2, "disagree": 0}, "on_each_pair's_order": {"agree": 1, "disagree": 0}, "mean_difference": -0.055, "mean_absolute_difference_as_percent_of_the_mean_size": 3.1, "mean_absolute_difference_in_changes_between_members_as_percent_of_their_mean_size": 7.1}, "rev-vdW-DF2 against r²SCAN+rVV10": {"on_each_member's_sign": {"agree": 2, "disagree": 0}, "on_each_pair's_order": {"agree": 1, "disagree": 0}, "mean_difference": -0.325, "mean_absolute_difference_as_percent_of_the_mean_size": 18.1, "mean_absolute_difference_in_changes_between_members_as_percent_of_their_mean_size": 35.7}, "RPBE against r²SCAN+rVV10": {"on_each_member's_sign": {"agree": 2, "disagree": 0}, "on_each_pair's_order": {"agree": 1, "disagree": 0}, "mean_difference": -0.48, "mean_absolute_difference_as_percent_of_the_mean_size": 26.7, "mean_absolute_difference_in_changes_between_members_as_percent_of_their_mean_size": 200.0}}}, {"quantity": "the reaction energy, in eV", "methods_and_checks": ["Plane-wave PAW DFT on slabs in the DFT code, with no zero-point terms. A learned potential proposed the structures, r²SCAN+rVV10 converged them, and any other method is a single point on those. This sort of step missed our check against measurements. Against 6 measured barriers to the desorption of H₂ from Si, Ge and diamond, and of HCl and HBr from Ge, with zero-point terms added and the lowest of our mechanisms for each, r²SCAN+rVV10 was off by 0.33 eV on average (15% of their mean size), and too high in 4. On the same structures the error was 0.34 eV (15%) in HSE06-D3(BJ), 0.43 eV (19%) in rev-vdW-DF2, 0.49 eV (21%) in RPBE. Of 8 differences over 0.3 eV between those cases, r²SCAN+rVV10 had the right sign in 8, and was off by 0.63 eV (39%) on average. Most of the references rest on desorption peaks with an assumed prefactor, and are uncertain by about 15%. The largest misses, on diamond, are each for one mechanism. RPBE has no dispersion term, so can put a state that dispersion binds, as it does a large adsorbed molecule, far too high. The methods' agreement is therefore also counted without it."], "members": [{"member": "at neighbouring atoms of two dimers in one row (Ge–Cl and Ge–H)", "note": "Its own record lists a doubt.", "r²SCAN+rVV10": 1.73, "HSE06-D3(BJ)": 1.67, "rev-vdW-DF2": 1.43, "RPBE": 1.07}, {"member": "at the two atoms of one dimer (Ge–Cl and Ge–H)", "note": "Its own record lists a doubt.", "r²SCAN+rVV10": 1.87, "HSE06-D3(BJ)": 1.82, "rev-vdW-DF2": 1.52, "RPBE": 1.21}], "agreement": {"margin": 0.03, "all methods but RPBE": {"on_each_member's_sign": {"agree": 2, "disagree": 0}, "on_each_pair's_order": {"agree": 1, "disagree": 0}}, "all methods": {"on_each_member's_sign": {"agree": 2, "disagree": 0}, "on_each_pair's_order": {"agree": 1, "disagree": 0}}, "HSE06-D3(BJ) against r²SCAN+rVV10": {"on_each_member's_sign": {"agree": 2, "disagree": 0}, "on_each_pair's_order": {"agree": 1, "disagree": 0}, "mean_difference": -0.055, "mean_absolute_difference_as_percent_of_the_mean_size": 3.1, "mean_absolute_difference_in_changes_between_members_as_percent_of_their_mean_size": 7.1}, "rev-vdW-DF2 against r²SCAN+rVV10": {"on_each_member's_sign": {"agree": 2, "disagree": 0}, "on_each_pair's_order": {"agree": 1, "disagree": 0}, "mean_difference": -0.325, "mean_absolute_difference_as_percent_of_the_mean_size": 18.1, "mean_absolute_difference_in_changes_between_members_as_percent_of_their_mean_size": 35.7}, "RPBE against r²SCAN+rVV10": {"on_each_member's_sign": {"agree": 2, "disagree": 0}, "on_each_pair's_order": {"agree": 1, "disagree": 0}, "mean_difference": -0.66, "mean_absolute_difference_as_percent_of_the_mean_size": 36.7, "mean_absolute_difference_in_changes_between_members_as_percent_of_their_mean_size": 0.0}}}]}